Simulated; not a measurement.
{"property": "formation energy and charge levels of a defect in a 2D semiconductor or insulator", "host": "monolayer WSe₂ (2H)", "formula": "WSe2", "defect": "S on a site of Se beside a vacancy on a site of Se across the layer", "symbol": "S_Se–v_Se(across)", "series": ["Atoms on a site of Se, beside a vacancy on a site of Se across the layer, in monolayer WSe₂, with what is put in changing", "Monolayers with S on the site of an anion beside a vacancy on the site of an anion across the layer, with the host changing"], "method": "Plane-wave PAW DFT in our DFT code, on a free-standing monolayer that repeats only in its plane, with no symmetry and no vibrations. r²SCAN+rVV10 made 64 rough relaxations in a cell of 48 sites at one k-point, from different sites, remade bonds, random moves and net spins, and from the lowest neutral shapes among 120 relaxations in the learned potential PET-MAD and in another. r²SCAN+rVV10 relaxed the lowest few at each charge in the main cell of 108 sites at Γ, and HSE06, which has no dispersion here, relaxed the lowest few of those, and each charge's shape at the next. r²SCAN+rVV10 also tried HSE06's lowest. rev-vdW-DF2 relaxed only r²SCAN+rVV10's lowest, or failing that HSE06's. Each of these three functionals has its own lattice, which is held. Forces were brought under 0.025 eV/Å. The charges from −2 to +2 were tried. The screened hybrid is a single point on HSE06's structure. It is r²SCAN with a share of exact exchange that follows the sheet's calculated screening, from 6% at short range to 100% at long range. Spin–orbit coupling is only in the values that name it, which are single points with any moment along the normal. Each listed charge's lowest state in the main cell was tested by our DFT code's search for lower electronic states. A charged cell is corrected to a lone defect by our own form of the dielectric-slab correction (after Komsa and others, Phys. Rev. X 4, 031044), with r²SCAN+rVV10's static polarisabilities and the far atoms' potentials.", "lab_check_and_known_error": "This kind missed its lab check for levels, sites and ionisation energies, and passed it for the type of doping. The levels were measured by tunnelling in Mo and W dichalcogenides on substrates, while these sheets are free, and are themselves uncertain by 0.1 to 0.35 eV. With spin–orbit shifts added, HSE06's one-electron levels missed 21 measured depths by 0.30 eV on average (14% of the gap, against a mark of 10%), mostly by being shallower, and ordered 87% of clearly different pairs rightly. Its charge transition levels missed 12 by 0.29 eV (15%), the screened hybrid's by 0.27 (14%), and both ordered only 55% rightly. HSE06 had the measured type of doping in 24 of 26 cases, and the site, shape or spin in 10 of 14, some of them measured on thicker crystals, and two hosts' ionisation energies missed by 3% on average. Before doubtful measurements were set aside those were 25 of 29, 10 of 15 and, for three hosts, 6%. No formation energy was checked against a measurement. In r²SCAN+rVV10, and mostly in Mo and W dichalcogenides, a cell about twice as large moved formation energies and levels by 0.02 eV on average (under 1% of the mean energy or gap), though a shallow carrier's can move by 0.2. In that functional VASP repeated 49 formation energies to 0.02 eV on average (0.7% of their mean size), and 99 levels to under 0.01 eV (0.3% of the gap). In 59 cases from across this kind, a search with three times the starts found an HSE06 state that was over 0.1 eV lower (4% of a typical gap) at 10 of 195 charges, by up to 0.85 eV, though at none in a Mo or W dichalcogenide.", "definitions": "A defect counts as named while its guests stay near their sites and no other atom leaves its own by most of a bond. Other defects of the same atoms, such as swaps, weren't searched in full. Charge transition levels are thermodynamic, between the lowest shapes and spins found at each charge, and include the weakly screened energy of charging a sheet in vacuum. Of the band gaps, only the screened hybrid's and G₀W₀'s have that energy too, so a level just beyond another method's edge (a negative depth) can be inside a free sheet's gap. The screened hybrid's depths can be a few tenths of an eV too large, as its gap is mostly wider than G₀W₀'s and lacks spin–orbit coupling. A substrate or a dielectric would narrow the gap, and make donors and acceptors shallower. A carrier spreads over the cell if its mean weight on the outer half of the atoms is over 60% of that on all. A charge that is only such a carrier isn't counted, and a method that doesn't hold a charge has no value for its levels. A defect that is positive at mid-gap acts as a donor, and one that is negative as an acceptor, while a neutral one may still be a deep trap. There two charges are given where a level lies within 0.1 eV, and a neutral defect's spread carrier counts as given up. The screening length is 2π times the in-plane polarisability. One-electron levels are Kohn–Sham eigenvalues above that method's valence band, aligned by the far atoms with no charge correction. They're among the ten bands on either side of the last filled one, less those that spread over the cell. Without spin or spin–orbit coupling each holds two electrons. HSE06's solid reservoirs have r²SCAN+rVV10's cells, which are scaled to its own minimum unless they hold layers, chains or molecules. In a limit that is rich in one of the host's elements, the monolayer sets the other's, and no further compound is considered. A method in which the monolayer is unstable against its elements has no such limits. Heights count from the bent sheet, and nearest atoms are in Å from the defect's middle, with z along the normal. Moments are Hirshfeld's. A small v is a vacancy.", "notes": ["In r²SCAN+rVV10 the level to the charge +2 lies well inside the valence band, and isn't listed.", "At the charge +1, r²SCAN+rVV10 didn't hold a further hole at the defect.", "In r²SCAN+rVV10 the level to the charge -2 lies well inside the conduction band, and isn't listed."], "host_values": {"lattice_constants_Å": {"HSE06": [3.287], "r²SCAN+rVV10": [3.299], "rev-vdW-DF2": [3.304]}, "bonds_in_HSE06_Å": {"W–Se": [2.52]}, "band_gap_eV": {"HSE06": 2.08, "screened hybrid": 2.58, "r²SCAN+rVV10": 1.7, "rev-vdW-DF2": 1.6, "r²SCAN+rVV10 with spin–orbit coupling": 1.41, "G₀W₀ from r²SCAN, on HSE06's structure": 2.35}, "valence_band_from_the_vacuum_eV": {"HSE06": -5.47, "screened hybrid": -5.77, "r²SCAN+rVV10": -5.34, "rev-vdW-DF2": -5.31, "r²SCAN+rVV10 with spin–orbit coupling": -5.09}, "static_screening_length_in_r²SCAN+rVV10_Å": 44.1, "formation_energy_eV_per_formula_unit": {"HSE06": -1.94, "r²SCAN+rVV10": -1.62, "rev-vdW-DF2": -1.48}}, "formation_energy_when_neutral_eV": {"from α-S and solid Se (P3_121)": {"HSE06": 2.44, "r²SCAN+rVV10": 2.36, "rev-vdW-DF2": 2.1}, "on the two limits": "They are lower bounds, since a guest's own compounds with the host's elements may form first, which can raise them by several eV.", "W-rich, with S from α-S": {"HSE06": 0.49, "r²SCAN+rVV10": 0.74, "rev-vdW-DF2": 0.62}, "Se-rich, with S from α-S": {"HSE06": 2.44, "r²SCAN+rVV10": 2.36, "rev-vdW-DF2": 2.1}}, "energy_to_part_it_into_its_two_neutral_defects_eV": {"HSE06": 0.08, "r²SCAN+rVV10": 0.08, "rev-vdW-DF2": 0.07}, "charge_with_the_Fermi_level_at_mid_gap": {"HSE06": "0", "screened hybrid": "0", "r²SCAN+rVV10": "0", "rev-vdW-DF2": "0"}, "charges_stable_within_the_gap": {"HSE06": [0, -1], "screened hybrid": [0, -1]}, "charge_transition_levels": [{"transition": "(0/-1)", "from_the_vacuum_eV": {"HSE06": -3.76, "screened hybrid": -3.8, "r²SCAN+rVV10": -3.81, "rev-vdW-DF2": -3.81, "r²SCAN+rVV10 with spin–orbit coupling": -3.8}, "above_the_valence_band_eV": {"HSE06": 1.71, "screened hybrid": 1.97, "r²SCAN+rVV10": 1.53, "rev-vdW-DF2": 1.5, "r²SCAN+rVV10 with spin–orbit coupling": 1.29}, "below_the_conduction_band_eV": {"HSE06": 0.36, "screened hybrid": 0.61, "r²SCAN+rVV10": 0.17, "rev-vdW-DF2": 0.1, "r²SCAN+rVV10 with spin–orbit coupling": 0.12}}], "agreement_of_the_methods": "HSE06, r²SCAN+rVV10 and rev-vdW-DF2 agree on the sign of the formation energy from the elements, and span 0.34 eV, or 14% of the largest. HSE06, screened hybrid, r²SCAN+rVV10 and rev-vdW-DF2 agree on its charge at mid-gap. From the vacuum, the 4 functionals' (0/-1) levels span 0.05 eV, or 2% of HSE06's gap.", "states": [{"charge": 0, "method": "HSE06", "net_spin_μB": 0, "structure": "One S lies on a site of Se, with 3 W at 2.37 Å. A site of Se is empty, and around it W–W is 3.03 Å, against 3.29 Å in the perfect sheet. The two sites are 3.32 Å apart, one above the other.", "Bader_charges_e": ["S -0.80"], "one_electron_levels_in_the_gap_eV": {"HSE06": ["1.73 (×2): empty, 69% on W, 30% on Se"], "r²SCAN+rVV10 with spin–orbit coupling": ["1.00 (×2): empty", "1.19 (×2): empty"]}, "nearest_atoms": ["S 0.00 0.00 1.69", "W 0.00 -1.75 0.10", "W -1.52 0.88 0.10", "W 1.52 0.88 0.10", "Se -1.58 2.75 -1.60", "Se -3.17 0.00 -1.60", "Se 1.59 -2.75 -1.60", "Se 3.17 0.00 -1.60", "Se 1.59 2.74 -1.60", "Se -1.58 -2.75 -1.60", "Se -1.64 2.80 1.71", "Se 1.60 -2.82 1.71", "Se 1.64 2.80 1.71", "Se -3.25 0.02 1.71", "Se 3.25 0.02 1.71", "Se -1.61 -2.82 1.71"]}, {"charge": -1, "method": "HSE06", "net_spin_μB": 1, "structure": "One S lies on a site of Se, with 3 W at 2.37 Å. A site of Se is empty, and around it W–W is 2.96, 3.05 and 3.18 Å, against 3.29 Å in the perfect sheet. The two sites are 3.32 Å apart, one above the other.", "largest_moments_μB": ["W 0.51", "W 0.36", "W -0.06"], "Bader_charges_e": ["S -0.83"], "one_electron_levels_in_the_gap_eV": {"HSE06": ["1.02: up, filled, 69% on W, 30% on Se", "2.03: down, empty, 66% on W, 32% on Se"], "r²SCAN+rVV10 with spin–orbit coupling": ["0.83: filled", "1.32: empty"]}, "charge_correction_eV": 0.76, "nearest_atoms": ["S -0.01 0.00 1.69", "W 1.51 0.83 0.08", "W 0.09 -1.77 0.12", "W -1.54 0.95 0.15", "Se -1.54 -2.73 -1.58", "Se 1.58 2.73 -1.60", "Se -3.15 0.03 -1.58", "Se 3.18 -0.03 -1.61", "Se -1.59 2.77 -1.60", "Se 1.63 -2.76 -1.62", "Se 1.64 2.79 1.69", "Se -1.59 -2.82 1.71", "Se 3.25 0.02 1.71", "Se -3.26 0.01 1.74", "Se 1.65 -2.85 1.74", "Se -1.64 2.85 1.75"]}], "run_times": ["r²SCAN+rVV10 single point in our DFT code (48 atoms): 18 s on 4 vCPUs (AMD EPYC).", "r²SCAN+rVV10 rough relaxations of the search, up to eight in turn, in our DFT code, 15 runs (47 atoms): 34 to 1,191 s each on 4 vCPUs (AMD EPYC 9755).", "relaxations with a learned potential, and not DFT (47 atoms): 2 s on one shared H100.", "relaxations with the learned potential PET-MAD, and not DFT (47 atoms): 103 s on 16 vCPUs (AMD EPYC).", "r²SCAN+rVV10 single point in our DFT code, 4 runs (107 to 108 atoms): 36 to 194 s each on 16 vCPUs (AMD EPYC, AMD EPYC 9755).", "r²SCAN+rVV10 relaxation in our DFT code, 7 runs (107 atoms): 100 to 265 s each on 16 vCPUs (AMD EPYC 9755, Intel Xeon 6975P-C).", "HSE06 single point in our DFT code (108 atoms): 14 s on one H200.", "HSE06 relaxation in our DFT code, 2 runs (107 atoms): 13 to 22 s each on one H100.", "HSE06 search for a lower electronic state in our DFT code, 2 runs (107 atoms): 50 to 52 s each on one H100.", "r²SCAN+rVV10 search for a lower electronic state in our DFT code, 2 runs (107 atoms): 523 to 696 s each on 16 vCPUs (AMD EPYC 9755).", "screened hybrid single point in our DFT code (108 atoms): 24 s on one H100.", "screened hybrid single point with a search for a lower electronic state in our DFT code, 2 runs (107 atoms): 41 to 122 s each on one H100.", "rev-vdW-DF2 single point in our DFT code (108 atoms): 27 s on 16 vCPUs (AMD EPYC).", "rev-vdW-DF2 relaxation with a search for a lower electronic state in our DFT code, 2 runs (107 atoms): 91 to 296 s each on 16 vCPUs (AMD EPYC 9755, Intel Xeon 6975P-C).", "r²SCAN+rVV10 spin–orbit single point in our DFT code (108 atoms): 14 s on one H100.", "r²SCAN+rVV10 spin–orbit single point with a search for a lower electronic state in our DFT code, 2 runs (107 atoms): 20 to 50 s each on one H100."]}